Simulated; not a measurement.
{"formula": "SrEuAuBi", "space_group": "F-43m", "property": "band gap", "method": {"name": "HSE06, without phonons or spin–orbit coupling", "program": "our DFT code", "known_error": "In our tests on three rock-salt chalcogenides of divalent europium, HSE06's gap was 1 to 1.5 eV narrower than the measured one, and we have no test on its other compounds."}, "notes": ["The least direct gap is taken within one spin.", "With divalent europium this gap depends on the code: VASP's is usually about 0.3 eV narrower than our DFT code's.", "Spin–orbit coupling, which is left out, may narrow or close this gap.", "In our tests on 266 insulators with bismuth, it took 0.45 eV off the gap in the median, and up to 1.7.", "HSE06's band edges were sought on its k-mesh, at points where the ground state's bands lie at or near their edges, and where its own levels pointed to a narrower gap. So a place that symmetry doesn't fix is usually taken from those bands, and is only rough.", "HSE06 with spin–orbit coupling isn't set up here for magnets.", "Coordinates of k are in the reciprocal axes of the conventional cell.", "The remaining notes are on the crystal's structure and ground state.", "r²SCAN can make the volume of a compound of divalent Eu 5% too small."], "caution": "The crystal's structure or ground state is in some doubt; see the notes after the results.", "values": {"band_gap_eV": 0.33, "gap_type": "indirect", "valence_top_at": "near k = (0.4, 0.4, 0.4)", "conduction_bottom_at": "near k = (0.4, 0, 0)", "least_direct_gap_eV": 0.62, "least_direct_gap_at": "L", "band_gap_with_spin_orbit_eV": null}, "structure": {"cell": {"a": 7.822}, "sites": [["Sr", "4a", 0, 0, 0], ["Eu", "4b", 0.5, 0.5, 0.5], ["Au", "4c", 0.25, 0.25, 0.25], ["Bi", "4d", 0.75, 0.75, 0.75]], "relaxed_in": "r²SCAN+rVV10", "starting_structure": "a calculated one from the Alexandria database"}, "ground_state": {"method": "r²SCAN+rVV10", "program": "our DFT code", "energy_above_hull_meV_per_atom": 52, "band_gap_eV": 0.0, "band_gap_with_spin_orbit_eV": 0.0, "magnetic_order": "ferromagnetic"}, "notes_on_the_results": {"notes": ["Both edges belong to the majority spin.", "The remaining notes are on the crystal's structure and ground state.", "r²SCAN puts europium's filled 4f states too high, which often closes a gap, and then makes its magnetic order unreliable. In that functional the crystal's electrons nearly fill whole bands, so the real one may well be a semiconductor.", "Spin–orbit coupling takes the ground state's density of states at the Fermi level from 0.04 to 0.10 per eV per atom.", "r²SCAN+rVV10 can choose the wrong magnetic order in a metal."]}, "run_times": {"this_property": ["Our DFT code, HSE06 single point with band energies, 2 runs (4 atoms, 5×5×5 k-mesh, spin-polarised): 68 s (bands at 3 k-points) and 69 s (bands at 6 k-points) on 16 vCPUs (Intel Xeon).", "Our DFT code, PBEsol+U single point (4 atoms, 3×3×3 k-mesh, spin-polarised): 6 s on 4 vCPUs (Intel Xeon).", "Our DFT code, HSE06 single point (4 atoms, 5×5×5 k-mesh, spin-polarised): 15 s on 16 vCPUs (Intel Xeon).", "Together these used 41 vCPU-minutes."]}}